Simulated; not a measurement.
{"formula": "Ag", "space_group": "Fm-3m", "property": "the elastic constants, and the bulk, shear and Young's moduli", "method": {"name": "small strains, starting from the crystal as relaxed in LAK", "program": "VASP 6.6.1", "run_in": "LAK", "as_run": ["VASP strained the relaxed crystal, in LAK."], "in_general": "The cell is strained slightly along each independent direction, its atoms are relaxed, and the elastic constants are read from the stresses, in the ground state's own method and magnetic order. The moduli are Hill's means for a dense polycrystal at 0 K. They say how a perfect crystal gives at first, and nothing of when it yields or breaks. Our DFT code, VASP or ABINIT gives the forces and stresses, and our own scripts fit the constants to them. Outside our DFT code they also relax the atoms, and they correct VASP's stress for its cutoff."}, "notes": ["VASP strained the relaxed crystal, in LAK."], "values": {"bulk_modulus_in_GPa": 66, "shear_modulus_in_GPa": 20, "Young's_modulus_in_GPa": 56}, "structure": {"cell": {"a": 4.261}, "sites": [["Ag", "4a", 0, 0, 0]], "relaxed_in": "LAK", "starting_structure": "a measured one from the Crystallography Open Database"}, "notes_on_the_results": {"notes": ["Elastic constants in GPa (atoms relaxed under strains of about 2%): C₁₁ = 81.3, C₁₂ = 58.8, C₄₄ = 30.5.", "A polycrystal, by Hill's mean: bulk modulus 66.3 GPa, shear modulus 20.4 GPa, Young's modulus 55.6 GPa, Poisson's ratio 0.36."]}, "run_times": {"this_calculation": ["The learned potential PET-OMat, finite-difference Hessian to precondition DFT's relaxation, 2 runs (1 atom): 1 s each on 4 vCPUs (AMD EPYC).", "VASP, LAK relaxation in a fixed cell for the elastic constants, 2 runs (1 atom, 27×27×27 k-mesh, 1 step): 2.7 to 3.0 min each on 16 vCPUs (Intel Xeon).", "Together these used 91 vCPU-minutes."]}}